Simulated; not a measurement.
{"material": "amorphous Ta₈₅Ga₈Zr₇ oxide", "family": "optical oxide films and glasses", "design": {"base": "Ta", "second": "Ga", "second_percent": 8, "third": "Zr", "third_percent": 7, "fourth": null, "fourth_percent": 0}, "nominal_atomic_percent": {"Ga": 2.36, "O": 70.46, "Ta": 25.11, "Zr": 2.07}, "method": "One cell of this glass, which learned potentials quenched from the melt and DFT then relaxed. One cell's values scatter about the glass's. Springs kept the hot anions from pairing. So fast a quench leaves more disorder than a real glass has, and the composition may really crystallise or unmix. VASP then calculated the cells in r²SCAN+rVV10 at one k-point, without spin. A cell counts as relaxed if no force is over 0.15 eV/Å. A learned potential proposes how the ions follow a strain or a field, and directions in which it slides are pinned. That can leave one cell's modulus a fifth too high. The moduli are Voigt's averages, an upper bound. Neighbours are counted within 1.32 times the cation's usual distance to its three nearest anions, and their means are over the cations. The mean bond length averages each kind of bond's median. The formation energy is from the elements' crystals and molecules, whose runs had their own cutoff and k-meshes, with no correction. The electrons' responses are plain r²SCAN's. The spectrum is of independent electrons on a finer mesh, with the empty bands raised by HSE06's shift. Tauc's line is fitted where α is 30,000 to 200,000 per cm, and no gap is given where it ends well below the cells' lowest transitions. The index is at 633 nm, from ε∞ in a finite field, with that spectrum's dispersion.", "check_against_measurements": {"summary": "Against measurements on dense films and bulk glasses of oxides and oxynitrides, this method's mean error, and its root-mean-square error in a change, were: density 1% low and 5% (45 cases); Young's modulus 18% low and 21% (29 cases); index 1% high and 3% (34 cases); dielectric constant κ 3% low and 37% (76 cases); Tauc gap 13% low and 23% (31 cases, and 1 with no value). Over amorphous materials of all sorts, they were 1% high and 2% for 50 bond lengths, and 1% high and 13% for 53 coordination numbers. No formation energy or thermal conductivity was compared.", "properties": {"density": {"bar": "met", "least_change_taken_as_resolved": "12%"}, "Young's modulus": {"bar": "missed, with an error in a change of 21% (23% among films), against a bar of 11% and 64% for predicting no change", "least_change_taken_as_resolved": "26%"}, "refractive index": {"bar": "missed, with an error in a change of 4.1% among films, against a bar of 3.5% and 19% for predicting no change", "least_change_taken_as_resolved": "7%"}, "dielectric constant κ": {"bar": "missed, with an error in a change of 37% (45% among films), against a bar of 15% and 90% for predicting no change", "least_change_taken_as_resolved": "57%"}, "Tauc gap": {"bar": "missed, with an error in a change of 23%, against a bar of 9% and 39% for predicting no change", "least_change_taken_as_resolved": "26%"}, "mean bond length": {"bar": "missed, with an error in a change of 2.7% among films, against a bar of 2% and 22% for predicting no change", "least_change_taken_as_resolved": "4%"}, "mean coordination number": {"bar": "missed, with an error in a change of 13% (15% among films), against a bar of 10% and 69% for predicting no change", "least_change_taken_as_resolved": "17%"}}}, "atoms_in_the_cell": {"Ga": 3, "O": 71, "Ta": 25, "Zr": 2}, "density_g_per_cm3": 7.176, "mean_coordination": 5.567, "mean_bond_length_angstrom": 1.96, "formation_energy_ev_per_atom": -2.968, "static_dielectric_constant": 18.765, "refractive_index": 2.073, "tauc_gap_ev": 4.63, "electronic_dielectric_constant": 4.126, "hse06_gap_between_levels_at_gamma_ev": 4.748, "failures": ["It gave no elastic constants. They came out unstable, which this method's noise can cause."], "structure_from_the_learned_potential": {"cubic_cell_side_angstrom": 11.271, "positions_angstrom": {"Ga": [[6.067, 1.467, 7.02], [4.571, 5.318, 3.407], [3.285, 7.868, 4.891]], "O": [[6.009, 4.853, 4.427], [2.217, 7.468, 8.292], [0.712, 8.751, 1.783], [7.945, 3.326, 3.16], [7.211, 0.596, 10.516], [4.894, 11.015, 0.34], [3.794, 1.586, 10.134], [10.919, 9.527, 5.287], [9.626, 9.394, 2.201], [6.692, 9.555, 9.061], [0.651, 6.229, 3.363], [10.695, 11.048, 0.549], [10.696, 6.98, 5.571], [3.037, 4.56, 3.901], [5.089, 5.024, 7.62], [0.487, 3.65, 4.886], [5.295, 2.329, 8.308], [3.873, 9.738, 9.377], [5.091, 0.553, 5.776], [1.479, 2.424, 2.967], [10.246, 4.81, 10.086], [3.936, 4.249, 10.481], [2.181, 4.605, 7.883], [0.368, 11.094, 3.156], [10.179, 1.806, 3.101], [2.342, 11.063, 0.94], [7.285, 10.266, 1.602], [10.542, 4.028, 7.399], [7.581, 0.575, 7.652], [5.47, 0.664, 2.913], [4.357, 7.16, 3.634], [10.143, 1.419, 5.657], [6.619, 4.267, 9.555], [9.012, 9.611, 10.541], [5.877, 7.357, 8.002], [1.457, 0.282, 9.864], [1.515, 5.649, 10.178], [3.081, 7.527, 0.713], [1.303, 9.61, 7.413], [8.558, 6.942, 7.069], [9.827, 0.538, 9.157], [6.64, 7.727, 2.336], [10.408, 7.439, 10.118], [2.084, 4.783, 1.39], [8.334, 1.311, 1.521], [0.768, 9.099, 10.337], [8.191, 9.86, 6.229], [8.538, 10.988, 3.807], [3.885, 9.371, 2.511], [7.815, 4.634, 6.901], [0.594, 2.72, 9.438], [5.604, 8.224, 0.033], [5.88, 2.404, 0.477], [4.681, 5.781, 1.571], [3.32, 6.544, 6.086], [7.191, 2.219, 5.63], [7.786, 6.484, 9.744], [3.525, 9.557, 5.61], [8.882, 8.081, 4.223], [11.148, 6.323, 8.001], [10.318, 2.359, 0.294], [6.17, 9.616, 4.208], [1.675, 8.678, 4.171], [1.363, 0.732, 5.752], [9.196, 4.924, 4.83], [10.225, 8.961, 7.889], [10.717, 4.215, 2.279], [4.121, 6.685, 9.665], [9.713, 7.211, 1.126], [2.825, 11.193, 3.842], [8.436, 4.642, 0.756]], "Ta": [[2.984, 5.715, 0.056], [9.311, 3.241, 1.694], [4.679, 10.838, 4.285], [1.929, 10.121, 2.448], [3.414, 5.99, 7.84], [0.47, 4.505, 8.857], [9.162, 6.046, 10.923], [9.699, 0.14, 2.246], [1.504, 10.141, 5.707], [3.227, 11.19, 10.493], [6.308, 0.612, 1.16], [9.812, 5.544, 6.528], [5.249, 3.022, 10.07], [9.43, 8.525, 6.254], [10.474, 8.871, 0.248], [7.637, 9.085, 3.096], [5.222, 8.4, 9.498], [0.518, 8.123, 8.711], [11.109, 1.172, 10.3], [8.057, 10.831, 9.344], [0.425, 1.857, 4.433], [6.794, 5.63, 8.208], [1.325, 4.415, 3.146], [7.547, 3.955, 4.838], [4.719, 7.781, 1.725]], "Zr": [[10.973, 7.895, 3.549], [8.493, 0.535, 5.679]]}}, "structure_relaxed_by_dft": {"cubic_cell_side_angstrom": 11.187, "positions_angstrom": {"Ga": [[5.977, 1.477, 6.977], [4.588, 5.262, 3.292], [3.15, 7.741, 4.815]], "O": [[6.005, 4.944, 4.399], [2.285, 7.418, 8.118], [0.705, 8.689, 1.779], [7.829, 3.286, 3.13], [7.088, 0.608, 10.429], [4.823, 10.909, 0.378], [3.73, 1.599, 10.161], [10.81, 9.614, 5.391], [9.52, 9.337, 2.142], [6.696, 9.457, 8.932], [0.813, 6.128, 3.314], [10.662, 10.988, 0.546], [10.671, 6.956, 5.48], [3.141, 4.325, 3.741], [5.122, 4.911, 7.522], [0.548, 3.653, 4.838], [5.182, 2.284, 8.288], [3.876, 9.688, 9.267], [5.012, 0.485, 5.794], [1.412, 2.325, 2.896], [10.102, 4.785, 9.975], [3.88, 4.244, 10.325], [2.201, 4.547, 7.832], [0.31, 11.025, 3.181], [10.055, 1.832, 3.104], [2.288, 10.987, 0.956], [7.147, 10.157, 1.612], [10.515, 3.971, 7.332], [7.51, 0.615, 7.611], [5.389, 0.658, 2.944], [4.223, 7.075, 3.525], [10.007, 1.494, 5.637], [6.618, 4.214, 9.489], [8.955, 9.586, 10.497], [5.798, 7.269, 7.854], [1.434, 0.27, 9.749], [1.453, 5.763, 10.068], [3.045, 7.537, 0.689], [1.329, 9.574, 7.447], [8.537, 6.867, 7.022], [9.76, 0.571, 9.049], [6.595, 7.602, 2.333], [10.317, 7.403, 10.067], [2.071, 4.697, 1.272], [8.237, 1.286, 1.519], [0.851, 9.007, 10.303], [8.099, 9.771, 6.236], [8.467, 10.882, 3.79], [3.839, 9.34, 2.552], [7.832, 4.555, 6.844], [0.654, 2.755, 9.463], [5.584, 8.206, 0.005], [5.805, 2.43, 0.559], [4.667, 5.764, 1.448], [3.292, 6.351, 5.937], [7.072, 2.204, 5.571], [7.681, 6.499, 9.702], [3.482, 9.403, 5.581], [8.837, 8.017, 4.195], [11.099, 6.288, 7.907], [10.184, 2.357, 0.287], [6.115, 9.494, 4.22], [1.558, 8.619, 4.171], [1.318, 0.783, 5.804], [9.152, 4.901, 4.738], [10.184, 8.868, 7.886], [10.644, 4.204, 2.256], [4.119, 6.632, 9.582], [9.779, 7.114, 1.217], [2.725, 11.103, 3.929], [8.316, 4.671, 0.804]], "Ta": [[2.974, 5.732, 11.187], [9.213, 3.241, 1.696], [4.612, 10.7, 4.291], [1.894, 10.058, 2.484], [3.46, 5.908, 7.718], [0.485, 4.494, 8.791], [9.082, 6.023, 10.866], [9.635, 0.149, 2.239], [1.489, 10.102, 5.719], [3.189, 11.092, 10.429], [6.229, 0.626, 1.193], [9.798, 5.495, 6.442], [5.209, 3.004, 10.029], [9.407, 8.496, 6.212], [10.435, 8.818, 0.26], [7.565, 8.995, 3.081], [5.211, 8.343, 9.373], [0.592, 8.05, 8.66], [11.03, 1.177, 10.22], [8.002, 10.776, 9.277], [0.384, 1.85, 4.457], [6.803, 5.581, 8.139], [1.401, 4.271, 3.035], [7.484, 3.952, 4.805], [4.693, 7.766, 1.682]], "Zr": [[10.855, 7.652, 3.388], [8.384, 0.534, 5.644]]}}, "run_times": ["melt and quench on the learned potential PET-MAD-S 1.6 (with VASP's single points, to correct its pressure), 6 runs (101 to 102 atoms): 5,236 to 9,577 s each on 4 vCPUs (AMD EPYC).", "r²SCAN+rVV10 relaxation in VASP, 6 runs (101 to 102 atoms): 679 to 5,922 s each on 16 vCPUs (AMD EPYC, Intel Xeon).", "r²SCAN response to a field in VASP, 4 runs (101 to 102 atoms): 2,133 to 4,031 s each on 16 vCPUs (AMD EPYC).", "r²SCAN response to a field in VASP (again, by damped steps, as the Born charges had missed their sum rule) (102 atoms): 4,583 s on 16 vCPUs (AMD EPYC).", "r²SCAN+rVV10 force constants in VASP, 4 runs (101 to 102 atoms): 1,096 to 1,395 s each on 16 vCPUs (AMD EPYC, Intel Xeon).", "r²SCAN+rVV10 elastic constants in VASP, 5 runs (101 to 102 atoms): 1,713 to 3,175 s each on 16 vCPUs (AMD EPYC).", "HSE06 levels in VASP, 4 runs (101 to 102 atoms): 294 to 849 s each on 16 vCPUs (AMD EPYC, Intel Xeon).", "r²SCAN optical spectrum in VASP, 4 runs (101 to 102 atoms): 775 to 1,277 s each on 16 vCPUs (AMD EPYC).", "r²SCAN+rVV10 elastic constants in VASP, with no result: 2,325 s on 16 vCPUs (AMD EPYC)."]}